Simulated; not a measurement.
{"title": "A matched pair for the selective deposition of HfO₂: Hf(NEtMe)₄, with no inhibitor, on Pt(111) and on SiO₂", "precursor": "Hf(NEtMe)₄ [tetrakis(ethylmethylamido)hafnium]", "series": ["Selective deposition: Hf(NEtMe)₄ [tetrakis(ethylmethylamido)hafnium], with no inhibitor, on two surfaces. The first is each member in turn, and the second is amorphous SiO₂ with 4.1 OH per nm²", "Selective deposition: each precursor, with no inhibitor, on two surfaces. The first is bare Pt(111), and the second is amorphous SiO₂ with 4.1 OH per nm²"], "method": "Plane-wave PAW DFT, on periodic slabs. Learned potentials quenched any glass and proposed the poses and paths, and r²SCAN+rVV10 refined the lowest, so it gives the structures, bond lengths and charges. The other functionals' energies are single points on those structures, with hybrids only where the slab has a gap. A lower pose or path may exist, and only a few sorts of first reaction were searched.", "known_errors": "Such calculations failed our test of whether they predict a measured selectivity. A kinetic rule, which we fixed beforehand, turned their energies into a call of growth on one surface, on the other, or with no selectivity. It was right for 22 of 50 published cases (44%), where always saying “no selectivity” is right for 25. Of the 25 selective cases it got 6 and had 3 backwards, and it called 9 of the other 25 selective. Where all the functionals agreed it was right for 19 of 38. On 24 further cases it got 11, as does that same guess. This tests the slabs, the energies and that rule together, and says nothing of any one energy's accuracy. The simpler comparisons of rates that are given here weren't tested themselves, and neither they nor the methods' agreement should be read as a forecast of whether or where a film grows. Each surface is one small, ideal patch, which is taken to stay as it is. A rate is that of the most reactive site that was found, however scarce, so a face with few such sites can seem as reactive as one with many. Steps, grain boundaries, dirt, later reactions, the precursor's decomposition in the gas and the growth of nuclei are left out, so a ratio of first steps' rates isn't a film's selectivity. This method's transition states missed our check against measurements: r²SCAN+rVV10 put 18 of 19, mostly of small molecules on silicon and metals, lower against the gas than experiments do, and was off by 0.38 eV on average (76% of their mean size, or 3.7 decades in a rate at 250 °C), and rev-vdW-DF2 by 0.30 eV (59%). A second check judged r²SCAN+rVV10's mean errors by pass marks that we fixed beforehand. Its measurements are mostly of small molecules, and its desorptions mostly of weakly bound ones, near 200 K. The 55 free-energy barriers to desorption from metals were 22% off, mostly too high, which passes, but is no better than guessing one value for all (rev-vdW-DF2 was 30% off, mostly too low, and misses). Without Au and Ag r²SCAN+rVV10's error is 32%, which would miss. The 31 on bare oxides and graphite were 18% off, which passes (rev-vdW-DF2 was 29% off, and misses). The 20 prefactors of desorption were 1.5 decades off, mostly too high, which only just passes, but is no better than guessing one value for all. The 16 free-energy barriers to a first reaction on metals were 26% off, mostly too low, which misses (rev-vdW-DF2 was 26% off, mostly too low, and misses). The 14 free-energy barriers to a layer's decomposition on metals were 51% off, mostly too high, which misses, and is no better than guessing one value for all (rev-vdW-DF2 was 50% off, and misses). The worst was four times too high, in a perfect layer that left its fragments no free site, and 3 more layers gave no value. The 10 chances that a precursor reacts at a collision were 4.2 decades off, too high in 8, which misses, and is no better than guessing one value for all (rev-vdW-DF2 was 4.0 decades off, too high in 8, and misses). About half of those references are our estimates from the dose that saturates a face, whereas the calculation is for its best site. The 12 chances that H₂ or CH₄ reacts at a collision with a metal were 1.6 decades off, too high in 12, which passes (rev-vdW-DF2 was 1.0 decades off, too high in 10, and passes). The 43 full layers' densities were 27% off, which misses. On metals the outcome was right for 42 of 43 molecules that react on heating, and 18 of 27 that leave whole, which misses. Another 5 of its slowest cases hadn't ended. No rate was checked for a precursor of Mo, Ru or Hf, on a native oxide, or for any precursor on a layer. The SiO₂ slab isn't in its lowest form. The values here count from the slab as it was prepared, unless they say otherwise.", "definitions": "Energies are electronic ones, in eV, with no zero-point term. A binding energy, a top and a reaction energy count from the surface and the molecule apart, and are negative where they lie lower. A reaction's top is its highest saddle, or what stands in for one, and its products may lie higher still. Its barrier is that top above the whole molecule's bound state, as it's given. No barrier was searched between that state and the gas or a path's start, so the desorption barrier is taken as the binding's size. A reaction's values are those of the site where its path was followed, and its product may lie lower at another. A table of the fastest reaction's rates takes each method's own fastest at each temperature. A star marks what is bound to the surface, and ·H a molecule or ligand that has taken up a hydrogen.", "rates": {"about": "Rates are by transition-state theory, from each named method's energies on r²SCAN+rVV10's structures, with a value for each temperature. The spread is the range of the methods' logarithms. rev-vdW-DF2 and optB88-vdW are close kin, so their agreement shows little. Gases are ideal, with their translation, rigid rotation, symmetry number and spin. Calculated vibrations are r²SCAN+rVV10's harmonic ones, of the whole molecule and of the surface's light atoms that it engages. A small imaginary one counts as real, and any under 50 cm⁻¹ is raised to that. Estimated vibrations come from a rule of ours, which turns a gas's rigid motions into soft vibrations and is fitted to calculated ones, so their prefactors are only typical ones. On 919 calculated states, most of them outside that fit, it misses the free energy's thermal part by 12% on average (about 13-fold in a rate at 280 °C), and by far more with bulky ligands, so it's shifted to match a like calculated state where there is one. Every site is taken to cover 0.2 nm², to match the calculated one, to ignore its neighbours and to trap each molecule that strikes it while it's empty. Desorption follows from that by detailed balance. “At once” marks a constant over kT/h, about 10¹³ s⁻¹, where this theory fails and no spread is given. A reaction's rate is how fast an unreacted site is converted for good, if that were its only reaction. A product can fall back until its by-product leaves, or until a further step uses it up, which is assumed to take a second. Only the time that a site spends unreacted is counted, so a rate can exceed that step's. A reaction with no barrier, whose product lies below the bound molecule, is taken straight from the gas, with no wait as that molecule, so its rate is an upper limit. An H atom that splits off an arriving molecule on a metal is assumed not to return. The rate includes the wait for a molecule, so it can't exceed the collisions, and methods that all reach that limit may still differ on the barrier. Tunnelling, other conformers and a weakly bound molecule's free gliding are left out, so the spread isn't the whole error. These are single steps on an ideal face, and not rates of growth.", "celsius": [150, 250, 350], "pressures_Pa": {"precursor": 10}}, "surfaces": {"Pt(111)": {"is": "bare Pt(111)", "work_function_eV": {"r²SCAN+rVV10": 5.82}}, "SiO₂": {"is": "amorphous SiO₂ with 4.1 OH per nm²", "note": "This is one patch of 1.5 nm² of one glass, whose sites differ from each other and from other patches'. It has strained small rings, and hollows about 5 Å deep.", "slab's_band_edges_from_the_vacuum_eV": {"r²SCAN+rVV10": {"highest_filled": -8.15, "lowest_empty": -1.93}, "HSE06-D3(BJ)": {"highest_filled": -9.09, "lowest_empty": -1.75}}}}, "precursor_on_the_clean_surfaces": {"Pt(111)": {"cell": "1.07 nm², 64 atoms before the gas, 3×3 k-points and 570 eV", "doubts": ["Some of these results are doubtful; see the notes after them."], "whole_molecule": {"held_by": "4 bonds between its Hf and the face's Pt and 2 bonds between its N and the face's Pt", "shortest_distances_Å": {"its Hf to the face's Pt": 2.81, "its N to the face's Pt": 2.09}, "its_most_stretched_bond": "Hf–N, by 18%", "bader_charge_of_the_bound_molecule_e": 0.65, "binding_energy_eV": {"r²SCAN+rVV10": -4.21, "rev-vdW-DF2": -3.41, "optB88-vdW": -3.65, "spread": "0.80 eV (19%)"}, "vibrations": "calculated", "desorption": {"log10_prefactor_per_second_at_250_C": 23.8, "log10_rate_constant_per_second": {"r²SCAN+rVV10": [-25.6, -16.1, -9.8], "rev-vdW-DF2": [-16.0, -8.4, -3.2], "optB88-vdW": [-18.9, -10.7, -5.2], "spread": [9.6, 7.7, 6.6]}}}, "fastest_reaction_by_r²SCAN+rVV10_at_250_C": {"equation": "Hf(NEtMe)₄ → C₁₂H₃₁HfN₄* + H*, by C–H scission", "doubts": ["Some of these results are doubtful; see the notes after them."], "sort": "scission of one of its C–H bonds", "lengths_at_its_top_Å": {"C–H, parting": 1.57}, "bader_charge_of_the_gas's_atoms_at_its_end_e": 0.58, "barrier_eV": {"r²SCAN+rVV10": 0.74, "rev-vdW-DF2": 0.7, "optB88-vdW": 0.79, "spread": "0.09 eV (12%)"}, "top_eV": {"r²SCAN+rVV10": -3.48, "rev-vdW-DF2": -2.7, "optB88-vdW": -2.86, "spread": "0.78 eV (22%)"}, "reaction_energy_eV": {"r²SCAN+rVV10": -4.3, "rev-vdW-DF2": -3.37, "optB88-vdW": -3.46, "spread": "0.93 eV (22%)"}, "vibrations": "calculated and estimated", "log10_prefactor_per_second_at_250_C": 13.1, "notes_on_the_results": {"doubts": ["By r²SCAN+rVV10 at 250 °C its H could return within a second, so its rate holds only if that H is carried off.", "On its path the molecule comes near its periodic image, so the values include that contact.", "Its reaction energy is that of a lower form of the product, to which no way was calculated."]}}, "log10_rate_of_the_fastest_reaction_per_site_per_second": {"r²SCAN+rVV10": [4.1, 4.1, 4.0], "rev-vdW-DF2": [4.1, 4.1, 4.0], "optB88-vdW": [4.0, 4.1, 4.0], "spread": [0.1, 0.0, 0.0]}, "other_reactions": [{"equation": "Hf(NEtMe)₄ → Hf(NEtMe)₃* + NEtMe*", "doubts": ["Some of these results are doubtful; see the notes after them."], "r²SCAN+rVV10": {"top_eV": -3.54, "reaction_energy_eV": -4.09}, "notes_on_the_results": {"doubts": ["At 250 °C its product mostly falls back.", "Its saddle is very loose, or another motion's.", "On its path the molecule comes near its periodic image, so the values include that contact."]}}], "notes_on_the_results": {"doubts": ["The bound molecule comes within 2.5 Å of its periodic image, so its energy includes that contact.", "The program warned of the electronic state or energy of the bound molecule (unconfirmed state)."]}}, "SiO₂": {"cell": "1.45 nm², 101 atoms before the gas, 1×1 k-points and 540 eV", "whole_molecule": {"held_by": "1 bond between its N and the face's Si, 1 bond between its Hf and the face's O and 1 hydrogen bond between its N and the face's H", "shortest_distances_Å": {"its N to the face's Si": 1.88, "its Hf to the face's O": 2.26, "its N to the face's H": 1.71}, "its_most_stretched_bond": "Hf–N, by 10%", "bader_charge_of_the_bound_molecule_e": 0.15, "binding_energy_eV": {"r²SCAN+rVV10": -1.71, "rev-vdW-DF2": -1.52, "optB88-vdW": -1.96, "HSE06-D3(BJ)": -1.72, "ωB97M-V": -1.78, "spread": "0.44 eV (26%)"}, "vibrations": "calculated", "desorption": {"log10_prefactor_per_second_at_250_C": 22.7, "log10_rate_constant_per_second": {"r²SCAN+rVV10": [4.2, 7.7, 10.1], "rev-vdW-DF2": [6.4, 9.5, 11.6], "optB88-vdW": [1.2, 5.3, 8.1], "HSE06-D3(BJ)": [4.0, 7.6, 10.0], "ωB97M-V": [3.2, 7.0, 9.5], "spread": [5.2, 4.2, 3.5]}}}, "fastest_reaction_by_r²SCAN+rVV10_at_250_C": {"equation": "O–H* + Hf(NEtMe)₄ → O–Hf(NEtMe)₃* + HNEtMe, with further changes of bonds", "doubts": ["Some of these results are doubtful; see the notes after them."], "sort": "exchange of its NEtMe with the face's O–H", "reaction_energy_with_the_by_product_in_the_gas_eV": {"r²SCAN+rVV10": -2.05, "rev-vdW-DF2": -2.0, "optB88-vdW": -2.23, "HSE06-D3(BJ)": -2.17, "ωB97M-V": -2.01, "spread": "0.23 eV (11%)"}, "desorption_barrier_of_the_by_product_eV": {"r²SCAN+rVV10": 1.4, "rev-vdW-DF2": 1.27, "optB88-vdW": 1.49, "HSE06-D3(BJ)": 1.35, "ωB97M-V": 1.51, "spread": "0.24 eV (17%)"}, "vibrations": "calculated", "notes_on_the_results": {"doubts": ["No barrier was found on the path to its product, so its rate is an upper limit.", "Bonds other than its own changed too, and the energies include that."]}}, "log10_rate_of_the_fastest_reaction_per_site_per_second": {"r²SCAN+rVV10": [4.1, 4.1, 4.0], "rev-vdW-DF2": [4.1, 4.1, 4.0], "optB88-vdW": [4.1, 4.1, 4.0], "HSE06-D3(BJ)": [4.1, 4.1, 4.0], "ωB97M-V": [4.1, 4.1, 4.0], "spread": [0.0, 0.0, 0.0]}}}, "comparison": {"about": "These are calculated steps on ideal slabs, and no forecast of whether or where a film grows, even where the methods agree. A rule that we built on such steps called 22 of 50 published cases of selective deposition rightly (44%), where always saying “no selectivity” gets 25. What follows comes from the same states as the rates above. The precursor's uptake is how often an empty site gains it for at least a second. Where the bound molecule stays that long, every collision is assumed to count, less any that a calculated saddle before that state turns back. Otherwise it's the collisions times the chance of its likeliest reaction that leaves its central atom there. It has a range where a product can fall back or carry that atom off, or where the whole molecule, if it ignored its neighbours, would fill most sites but leaves within a second, as the further step that uses that state up takes a second or no time. Where r²SCAN+rVV10 has a by-product leave within that second, its calculated exit is the further step, and gives no range.", "log10_of_the_precursor's_uptake_on_Pt(111)_over_that_on_SiO₂": {"r²SCAN+rVV10": [0.0, 0.0, 0.0], "rev-vdW-DF2": [0.0, 0.0, 0.0], "optB88-vdW": [0.0, 0.0, 0.0], "spread": [0.0, 0.0, 0.0]}, "at_250_C": "By r²SCAN+rVV10, on Pt(111) the precursor binds by 4.2 eV and stays, and is assumed to be taken up at every collision, which is an upper limit, as any barrier on its way in is left out. On SiO₂ the precursor is taken up by reacting (O–H* + Hf(NEtMe)₄ → O–Hf(NEtMe)₃* + HNEtMe, with further changes of bonds), at about 10^4 s⁻¹. On SiO₂ DFT didn't search for a barrier on the way to that path's start, so the rate may be too high. Its calculated uptake is within tenfold on the two by all 3 methods. It's over 1 s⁻¹ on both by all 3 methods."}, "run_times": {"about": "Measured hours of all the calculations that this pair draws on, most of which other records share. A card is a GPU.", "programs": ["dft", "dft", "PET-MAD-S 1.6.0", "dft-python", "simple-dftd3 1.7"], "r²SCAN+rVV10": {"core_hours": 1641.78}, "rev-vdW-DF2": {"core_hours": 49.22}, "optB88-vdW": {"core_hours": 46.83}, "HSE06-D3(BJ)": {"core_hours": 1.03, "card_hours": 0.02}, "ωB97M-V": {"core_hours": 5.09, "card_hours": 0.04}, "searches, and other runs": {"core_hours": 186.2, "card_hours": 0.05}}}